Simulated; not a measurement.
{"formula": "VPt9Al2", "space_group": "P4/mmm", "property": "plasma frequency and Fermi velocity", "method": {"name": "r²SCAN", "program": "The DFT code and BoltzTraP2 26.3.1", "known_error": "In our tests on 28 metals, its plasma frequencies missed the measured ones by 13% in the median and were mostly too high, most of all in the magnets Fe and FeSn, at 1.7 and 2.6 times the measured."}, "notes": ["BoltzTraP2 interpolated the bands from 300 irreducible k-points. The sums over the Fermi surface are at 300 K, without spin–orbit coupling. The plasma frequency is Drude's, unscreened. All electrons are taken to have one mean free path λ, which isn't calculated. Correlations that make electrons heavier are left out.", "These are the figures of the magnetic order that is given, and can change much with that order.", "The remaining notes are on the crystal's structure and ground state.", "A non-collinear magnetic order, of which none was calculated, may be lower.", "r²SCAN can give a metal moments that are too large, or that the real one lacks, and can choose the wrong order."], "caution": "The crystal's structure or ground state is in some doubt; see the notes after the results.", "structure": {"cell": {"a": 3.89, "c": 11.676}, "sites": [["V", "1a", 0, 0, 0], ["Pt", "1c", 0.5, 0.5, 0], ["Pt", "2e", 0, 0.5, 0.5], ["Pt", "2h", 0.5, 0.5, 0.3328], ["Pt", "4i", 0, 0.5, 0.1649], ["Al", "2g", 0, 0, 0.3364]], "relaxed_in": "r²SCAN", "starting_structure": "a calculated one, made by putting other elements into a structure from the Materials Project or the Crystallography Open Database and relaxing it with the learned potential PET-OMat"}, "values": {"plasma_frequency_eV": 3.8, "rms_fermi_velocity_1e5_m_per_s": 3.57, "resistivity_times_mean_free_path_1e-16_ohm_m2": 13.3, "lowest_plasma_frequency_eV": 3.36, "highest_plasma_frequency_eV": 4.01, "resistivity_times_mean_free_path_along_best_axis_1e-16_ohm_m2": 11.9, "resistivity_times_mean_free_path_along_worst_axis_1e-16_ohm_m2": 17.0, "spin_polarisation_of_current_percent": 3}, "ground_state": {"method": "r²SCAN", "program": "dft", "energy_above_hull_meV_per_atom": 0, "magnetic_order": "ferromagnetic", "kind_of_order_is_decided_in_this_method": false}, "notes_on_the_results": {"notes": ["The plasma frequency is 4.01 eV in the ab plane and 3.36 along c, with a root mean square of 3.80.", "The resistivity times λ is 11.9 × 10⁻¹⁶ Ω m² in the ab plane and 17.0 along c, with a harmonic mean of 13.3.", "The mean plasma frequency is 2.73 eV for the majority spin and 2.65 eV for the minority spin, which add in squares. In these sums the two spins have 0.37 and 0.27 states per eV and atom, with root-mean-square velocities of 3.37 and 3.85 × 10⁵ m/s. With one relaxation time, the current's spin polarisation is 3%, in favour of the majority spin.", "The remaining notes are on the crystal's structure and ground state.", "The magnetic order is undecided, since the lowest states are too close to rank with confidence."]}, "run_times": {"this_property": ["r²SCAN single point with band energies, 5 runs (12 atoms, 1,024 k-points, spin-polarised): from 23 s (bands at 56 k-points) to 53 s (bands at 320 k-points) on 16 vCPUs (AMD EPYC), summing to 3.1 min.", "BoltzTraP2, band interpolation and Boltzmann transport, 3 runs (12 atoms, 19 bands): from 5 s (56 irreducible k-points) to 8 s (300 irreducible k-points) on 4 vCPUs (AMD EPYC), summing to 20 s.", "Together these used 51 vCPU-minutes."]}}